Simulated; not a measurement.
{"formula": "FePd4CuGa2", "space_group": "P4/mmm", "property": "magnetic moments under pressure", "method": {"name": "r²SCAN, from cells of slightly less and more volume with the shape and atoms relaxed, at 0 K", "program": "dft", "known_error": "In our tests of r²SCAN on three strongly magnetic metals, the net moment's fall with pressure was within 12% of the measured one in two of them, but three times too small in YFe₂, and in 29 crystals whose d ln m/d ln V was 1 or more, another meta-GGA found no magnetic order in half, and typically differed by a factor of two in the rest."}, "notes": ["The remaining notes are on the crystal's structure and ground state.", "r²SCAN puts the magnetic metals Cr, Fe and Co too low in energy beside many of their compounds, so one that has been made can seem unstable, most of all where that element is among its competing phases.", "r²SCAN can give a metal moments that are too large, or that the real one lacks, and can choose the wrong order."], "caution": "Some of these results are doubtful; see the notes after them.", "values": {"log_moment_slope_with_log_volume": 0.39, "hydrostatic_bulk_modulus_GPa": 172}, "structure": {"cell": {"a": 4.433, "c": 5.668}, "sites": [["Fe", "1a", 0, 0, 0], ["Pd", "4i", 0, 0.5, 0.2485], ["Cu", "1d", 0.5, 0.5, 0.5], ["Ga", "1b", 0, 0, 0.5], ["Ga", "1c", 0.5, 0.5, 0]], "relaxed_in": "r²SCAN", "starting_structure": "a calculated one from the Open Quantum Materials Database"}, "ground_state": {"method": "r²SCAN", "program": "dft", "energy_above_hull_meV_per_atom": 61, "magnetic_order": "antiferromagnetic", "kind_of_order_is_decided_in_this_method": false}, "notes_on_the_results": {"notes": ["With 2% less and more volume (steps of 0.02 in ln V), and the shape and atoms relaxed, in the same magnetic order, the pressure changes by +3.61 and −3.26 GPa, which is a bulk modulus of 172 GPa. Each 1% of volume changes a by 0.36% and c by 0.27%.", "The integral of the spin density's size, which is 0.48 μB per atom, changes by −0.79% when squeezed and by +0.75% when stretched, so d ln m/d ln V is 0.39.", "In this method a strain lowers the structure's energy, so it is mechanically unstable, and these results are for it with its symmetry kept.", "The remaining notes are on the crystal's structure and ground state.", "The magnetic order is undecided, since the lowest states are too close to rank with confidence."]}, "run_times": {"this_property": ["r²SCAN relaxation in a fixed cell, 7 runs (16 atoms, 384 k-points, spin-polarised): from 30 s (2 steps) to 66 s (3 steps) on 16 vCPUs (Intel Xeon), summing to 5.5 min."]}}